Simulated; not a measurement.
{"formula": "CdTh(PO4)2", "space_group": "P-1", "property": "relaxed structure and formation energy", "method": {"name": "r²SCAN", "program": "our DFT code", "known_error": "On oxides and halides in our tests, it missed measured formation enthalpies by 0.07 eV per atom and volumes by 1% on average. Its competing phases and elements may have used any of our builds. Put on one zero, their energies agreed within 0.13 meV per atom in nine of ten, but about one magnetic run in fifty ended in another state."}, "notes": ["A learned potential took the relaxation's first steps, and DFT finished it. No distortion of lower symmetry was looked for, except any that an order of spins or orbitals brings, so the crystal may be unstable against one.", "The values with spin–orbit coupling rest on a further run, with no atom moved. All the others leave it out. In our tests on ThN and ThTe, the coupling raised the formation energy by 0.01 eV per atom in our DFT code, but by 0.06 and 0.03 in VASP.", "The hull is built from a list of measured and predicted phases of these elements, in the same method. Most of those were relaxed by a learned potential and then loosely by DFT, which in a few left the potential's cell as it was.", "In our tests the cohesive energies of Th to Cm missed by up to 1 eV per atom.", "A label such as P1 counts that element's sites, in the structure's order.", "The formation energy is relative to hcp Cd, fcc Th, black P (measured enthalpies usually start from red P or else from white P, which lies higher) and O₂ molecules.", "Our list of phases has no other structure of this formula, so none was compared.", "Thorium has no stable isotope, so this crystal is radioactive.", "The gap in r²SCAN is typically 20 to 30% too narrow, by our tests."], "values": {"formation_energy_eV_per_atom": -2.794, "energy_above_hull_meV_per_atom": 0, "cohesive_energy_eV_per_atom": 5.84, "band_gap_eV": 4.81, "gap_is_direct": false, "least_direct_gap_eV": 4.92, "density_g_per_cm3": 6.25, "volume_Å3_per_atom": 11.83, "magnetic_order": "none", "formation_energy_with_spin_orbit_eV_per_atom": -2.793, "band_gap_with_spin_orbit_eV": 4.81, "least_direct_gap_with_spin_orbit_eV": 4.93, "dimensions_of_bonding": 3, "is_polar": false, "nearest_neighbours_Å": {"P–O": 1.53, "Cd–O": 2.32, "Th–O": 2.44}, "neighbours": {"Cd": "9 O at 2.32 to 2.98 Å [1 more O at 3.44 Å]", "Th": "10 O at 2.44 to 2.62 Å", "P1 and P2": "4 O at 1.53 to 1.55 Å", "O1": "1 P at 1.55 Å, 2 Cd at 2.47 and 2.72 Å and 1 Th at 2.58 Å", "O2, O4, O5 and O7": "1 P at 1.53 to 1.54 Å, 1 Cd at 2.32 to 2.40 Å and 1 Th at 2.46 to 2.51 Å", "O3": "1 P at 1.54 Å, 2 Cd at 2.36 and 2.78 Å and 1 Th at 2.62 Å", "O6": "1 P at 1.55 Å and 2 Th at 2.45 and 2.58 Å", "O8": "1 P at 1.55 Å, 2 Th at 2.44 and 2.58 Å and 1 Cd at 2.98 Å"}, "shortest_distances_of_other_pairs_Å": {"Cd–P": 3.12, "Cd–Th": 3.79}, "lowest_mixture_of_other_formulas": [{"formula": "Th4(PO4)4(P2O7)", "space_group": "Pmc2_1", "share_of_atoms": 0.611, "formation_energy_eV_per_atom": -3.131, "structure_is_from": "the Materials Project"}, {"formula": "Cd3(PO4)2", "space_group": "P2_1/c", "share_of_atoms": 0.361, "formation_energy_eV_per_atom": -2.043, "structure_is_by_analogy": true}, {"formula": "ThO2", "space_group": "Fm-3m", "share_of_atoms": 0.028, "formation_energy_eV_per_atom": -4.194, "structure_is_from": "the Materials Project"}], "energy_above_that_mixture_meV_per_atom": -26}, "structure": {"cell": {"a": 6.392, "b": 6.603, "c": 6.961, "alpha": 88.61, "beta": 86.3, "gamma": 75.59}, "sites": [["Cd", "2i", 0.0934, 0.2147, 0.1594], ["Th", "2i", 0.3797, 0.2757, 0.6763], ["P", "2i", 0.1212, 0.697, 0.3398], ["P", "2i", 0.3884, 0.8075, 0.8308], ["O", "2i", 0.0145, 0.5984, 0.1856], ["O", "2i", 0.0638, 0.2319, 0.5047], ["O", "2i", 0.2152, 0.0092, 0.8828], ["O", "2i", 0.2283, 0.8705, 0.2654], ["O", "2i", 0.2745, 0.6332, 0.8032], ["O", "2i", 0.3183, 0.5363, 0.4161], ["O", "2i", 0.4328, 0.2596, 0.027], ["O", "2i", 0.4943, 0.8739, 0.64]], "relaxed_in": "r²SCAN", "before_relaxation": {"source": "a guess, made by putting other elements into another crystal's structure, and relaxing or resizing it with learned potentials", "space_group": "P-1", "cell": {"a": 6.374, "b": 6.599, "c": 6.925, "alpha": 88.23, "beta": 86.58, "gamma": 76.09}, "sites": [["Cd", "2i", 0.0926, 0.2192, 0.1559], ["Th", "2i", 0.3786, 0.2744, 0.6755], ["P", "2i", 0.1213, 0.6994, 0.3387], ["P", "2i", 0.3895, 0.8048, 0.8308], ["O", "2i", 0.0121, 0.6042, 0.1822], ["O", "2i", 0.0616, 0.236, 0.5033], ["O", "2i", 0.2172, 0.0052, 0.8816], ["O", "2i", 0.2273, 0.8753, 0.2666], ["O", "2i", 0.2752, 0.6304, 0.8021], ["O", "2i", 0.3189, 0.5368, 0.4126], ["O", "2i", 0.4319, 0.2621, 0.025], ["O", "2i", 0.4962, 0.8722, 0.6398]]}}, "notes_on_the_results": {"notes": ["Through its 9 O, Cd shares a face with 1 Th, edges with 2 Cd, 3 Th and 2 P, and corners with 1 Th and 5 P. Through its 10 O, Th shares a face with 1 Cd, edges with 3 Cd, 2 Th and 3 P, and corners with 1 Cd and 4 P. Through its 4 O, P1 shares edges with 2 Th, and corners with 4 Cd and 1 Th. Through its 4 O, P2 shares edges with 2 Cd and 1 Th, and corners with 1 Cd and 3 Th.", "The relaxed crystal is itself among the listed phases, one built by analogy with a form of CaNpP₂O₈.", "No moments survive from a start with parallel spins.", "The band gap is indirect, from the zone-boundary point k = (0.5, 0, 0.5) to Γ. The least direct gap lies at Γ. Here k is in the reciprocal axes of the conventional cell."]}, "run_times": {"relaxation_and_ground_state": ["The learned potential PET-MAD, first guess at the structure, which DFT may not use (24 atoms): 28 s on 4 vCPUs (Intel Xeon).", "Our DFT code, r²SCAN single point, 2 runs (24 atoms): 18 s (144 k-points) and 21 s (36 k-points, spin-polarised) on 16 vCPUs (Intel Xeon).", "Our DFT code, r²SCAN single point (24 atoms, 3×3×3 k-mesh): 20 s on 4 vCPUs (Intel Xeon).", "Our DFT code, r²SCAN relaxation (24 atoms, 36 k-points, 6 steps): 7 s on 16 vCPUs (AMD EPYC).", "Our DFT code, r²SCAN single point with band energies, 2 runs (24 atoms, 36 k-points): 9 s (bands at 14 k-points) and 11 s (bands at 155 k-points) on 16 vCPUs (Intel Xeon).", "Our DFT code, r²SCAN+SOC single point with band energies (24 atoms, 3×3×3 k-mesh, bands at 14 k-points): 35 s on 16 vCPUs (Intel Xeon).", "Together these used 30 vCPU-minutes."]}}